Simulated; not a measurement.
{"fragment": "SiH3Cl", "formula": "SiH3Cl", "face": "Mo(321)", "about": "Part of a network of reactions for the thermal atomic layer deposition of Mo on itself. The slab was cut from the crystal at rev-vdW-DF2's lattice (a = 3.149 Å), and is 8.2 Å thick, with its lowest 45% of atoms held. It has narrow (110) terraces, between close-packed steps. In rev-vdW-DF2's tests of this slab with Cl, CO and an adatom, a finer k-mesh than the energies' moved an energy of adsorption by up to 0.02 eV (0.9%), a wider cell (where the site was the same) by 0.010 eV (0.5%), and more held layers by 0.007 eV (0.4%), where the percentages are of those energies' mean size.", "method": "Plane-wave PAW DFT. rev-vdW-DF2 made the structures and vibrations, from starts that learned potentials proposed, and r²SCAN+rVV10, optB88-vdW and RPBE are single points on those structures. optB88-vdW is close kin to rev-vdW-DF2, so their agreement shows little, and RPBE has no dispersion, so it binds large fragments too weakly. A star marks what is adsorbed. Each fragment is alone in its cell on a clean face, where a film that grows is crowded and rough. Energies are electronic, with no zero-point energy unless they say so. The slab is Mo66, with its lowest 30 atoms held, in a cell of 1.11 nm² by 27.5 Å, with a dipole correction. Its k-mesh is 2×2 shifted for structures and 3×3 for energies, which are extrapolated from a Gaussian smearing of 0.2 eV. Each energy had a search for lower electronic states. rev-vdW-DF2's also tested for a magnet, and the other methods have spin only where it found one. Free molecules and solids were relaxed in rev-vdW-DF2 too, in cells and meshes of their own, and each method has one cutoff for them and the slab. Atoms count as bonded within 1.22 times the sum of their covalent radii plus 0.1 Å, and hollows of different stacking aren't told apart. Wavenumbers are with the slab held still, so by the reduced mass the stretch of a bond to one of its atoms is too low, by up to about half where that atom is much the lighter.", "search": "The learned potential PET-MAD relaxed 40 starts, which were made by bringing the free molecule down onto the face, so a form that lies behind a barrier isn't among them. Another learned potential relaxed 96 more starts. DFT relaxed 4 of the proposed structures.", "known_errors": ["Against 9 binding energies of H, O and small molecules on Ru, Rh and Ir, derived from measurements, the mean absolute error was 0.33 eV (29% of the mean size) in rev-vdW-DF2, 0.49 (43%) in r²SCAN+rVV10, 0.33 (29%) in optB88-vdW and 0.29 (25%) in RPBE. In rev-vdW-DF2, all of them were too strong. RPBE's error is mostly that of NH₃ and two alkanes, which it binds too weakly or not at all. In rev-vdW-DF2, 7 differences between them of over 0.2 eV (0.61 on average) were 25% off, and 100% had the right sign. So rev-vdW-DF2 missed our pass mark (0.2 eV and 25%, with differences under 50% off and 85% right in sign). Trends between faces are barely tested. No measured case had a halogen, a precursor or a large ligand, or was on Mo or a compound.", "A random 75 early fragments were searched again, about three times as hard and from another seed. In rev-vdW-DF2 that found a state over 0.1 eV lower (3% of a mean formation energy) in 6 of them, by at most 0.8 eV. The larger ones among them had had about 50 to 65 starts on PET-MAD, where later ones have 112."], "first_starts_that_became_something_else_on_PET-MAD": {"SiH2* + Cl* + H*": 16, "SiH* + Cl* + 2 H*": 11, "SiCl* + 3 H*": 4, "SiHCl* + 2 H*": 3, "others": 6}, "adsorption_energy_eV": {"reaction": "SiH3Cl(g) → SiH3Cl*", "rev-vdW-DF2": -2.28, "r²SCAN+rVV10": -2.59, "optB88-vdW": -2.14, "RPBE": -1.43, "range": "1.16 eV, 55% of their mean size (0.45 eV without RPBE)", "signs": "agree"}, "formation_energy_eV": {"reaction": "SiH4(g) + HCl(g) → SiH3Cl* + H2(g)", "rev-vdW-DF2": -3.04, "r²SCAN+rVV10": -3.38, "optB88-vdW": -2.92, "RPBE": -2.11, "range": "1.27 eV, 44% of their mean size (0.46 eV without RPBE)", "signs": "agree"}, "desorption": {"about": "Whole, by detailed balance with an ideal gas, assuming that every collision sticks with no barrier, on 15 sites a nm². It may react sooner. The adsorbate's atoms vibrate harmonically on a rigid slab, with imaginary modes and those under 50 cm⁻¹ raised to that, which understates the entropy of what is loosely bound.", "°C": [200, 300, 400], "rev-vdW-DF2_zero_point_change_on_adsorbing_eV": -0.05, "free_energy_of_adsorption_at_10_Pa_eV": {"rev-vdW-DF2": [-1.11, -0.86, -0.61], "r²SCAN+rVV10": [-1.41, -1.16, -0.92], "optB88-vdW": [-0.96, -0.71, -0.46], "RPBE": [-0.25, 0.0, 0.24]}, "log10_rate_constant_per_s": {"rev-vdW-DF2": [-7.8, -3.6, -0.7], "r²SCAN+rVV10": [-11.0, -6.3, -3.0], "optB88-vdW": [-6.2, -2.3, 0.5], "RPBE": [1.3, 4.0, 5.8], "range": [12.3, 10.3, 8.8], "range_without_RPBE": [4.8, 4.0, 3.5]}}, "in_rev-vdW-DF2": {"bonded": "Si to 4 Mo; H to 1 Mo (×2); Cl to 1 Mo", "bonds_to_the_slab_Å": {"Si1–Mo(s)": [2.51, 2.52, 2.9, 3.06], "H2–Mo(s)": [1.84], "H4–Mo(s)": [1.84], "Cl5–Mo(s)": [2.59]}, "own_bonds_Å": {"Si1–H2": 1.75, "Si1–H3": 1.49, "Si1–H4": 1.73, "Si1–Cl5": 2.33}, "bader_charge_e": -0.83, "bader_charges_e": {"Si1": 1.49, "H2": -0.5, "H3": -0.62, "H4": -0.51, "Cl5": -0.68}, "work_function_eV": {"clean": 4.45, "with_it": 4.58}, "d_band_centre_of_the_bonded_atoms_when_clean_eV": -0.18, "largest_move_of_a_slab_atom_Å": 0.09, "wavenumbers_cm-1": "72 91 146 177 239 316 416 488 651 673 915 1047 1498 1509 2132", "structure_Å": "Si1 0.00 0.00 1.54; H2 1.73 0.14 1.77; H3 -0.38 0.25 2.96; H4 -1.62 -0.28 0.99; Cl5 0.32 -2.30 1.78; Mo(s) 0.84 -1.66 -0.68; Mo(s) -1.14 0.27 -0.70; Mo(s) -0.16 2.66 0.02; Mo(s) 1.87 0.80 0.06"}, "doubts": ["Some of these results are doubtful; see the notes after them."], "notes_on_the_results": {"doubts": ["In DFT 3 of its 4 starts didn't stay whole, and the lowest of those became SiH2* + Cl* + H*, so this minimum may be a high and short-lived one, whose energy is no guide to how strongly the face binds it."]}, "run_times": ["a search for a fragment's poses with the learned potential PET-MAD (71 atoms): 163 s on 16 vCPUs (Intel Xeon).", "relaxations with a learned potential, and not DFT (71 atoms): 23 s on one shared H100.", "rev-vdW-DF2 relaxation of a slab, 5 runs (66 to 71 atoms): 29 to 1,172 s each on 16 vCPUs (AMD EPYC, Intel Xeon).", "rev-vdW-DF2 single point on a slab, with a search for lower electronic states, 3 runs (66 to 71 atoms): 27 to 366 s each on 16 vCPUs (AMD EPYC).", "r²SCAN+rVV10 single point on a slab, with a search for lower electronic states, 2 runs (66 to 71 atoms): 158 to 185 s each on 16 vCPUs (AMD EPYC).", "optB88-vdW single point on a slab, with a search for lower electronic states, 2 runs (66 to 71 atoms): 40 to 265 s each on 16 vCPUs (AMD EPYC, Intel Xeon).", "RPBE single point on a slab, with a search for lower electronic states, 2 runs (66 to 71 atoms): 35 to 128 s each on 16 vCPUs (AMD EPYC, Intel Xeon).", "rev-vdW-DF2 force constants of an adsorbate by finite differences in the DFT code (71 atoms): 530 s on 16 vCPUs (Intel Xeon)."]}